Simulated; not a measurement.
{"formula": "HfN", "space_group": "Fm-3m", "property": "sound speeds, the Debye temperature, and rough estimates of the thermal conductivity", "method": {"name": "Christoffel's equation for sound, starting from the crystal as relaxed in r²SCAN", "program": "dft", "run_in": "r²SCAN", "by_quantity": ["Debye temperature, longitudinal speed of sound, transverse speed of sound: r²SCAN, from the elastic constants"], "in_general": "The elastic constants, from strained cells in the ground state's own method, give the speeds and the Debye temperature. Cahill's model gives the conductivity of a glass, and Slack's formula a rough one for the crystal, with no scattering calculated and the anharmonicity guessed from Poisson's ratio. In our test on 51 measured crystals, with r²SCAN's elastic constants, Slack's was typically off by a factor of 2.6, either way. The ground state's own program gives the stresses. Our own scripts fit the elastic constants to them, and apply the published formulas."}, "values": {"longitudinal_sound_speed_of_a_polycrystal_in_km/s": 6.04, "shear_sound_speed_of_a_polycrystal_in_km/s": 3.45, "Debye_mean_of_the_sound_speeds_in_km/s": 3.79, "highest_sound_speed_in_any_direction_in_km/s": 6.65, "lowest_sound_speed_in_any_direction_in_km/s": 3.01, "acoustic_impedance_of_a_polycrystal_in_MRayl": 83.3, "Debye_temperature_from_the_elastic_constants_in_K": 499, "least_lattice_thermal_conductivity_at_300_K_by_Cahill's_model_in_W/(m_K)": 1.19, "lattice_thermal_conductivity_at_300_K_by_Slack's_formula_in_W/(m_K)": null}, "structure": {"cell": {"a": 4.525}, "sites": [["Hf", "4a", 0, 0, 0], ["N", "4b", 0.5, 0.5, 0.5]], "relaxed_in": "r²SCAN", "starting_structure": "a measured one from the Crystallography Open Database"}, "notes_on_the_results": {"notes": ["Sound, from the elastic constants by the DFT code's r²SCAN: in a polycrystal 6.04 km/s lengthwise and 3.45 in shear, from a bulk modulus of 284 GPa, a shear modulus of 164 GPa and a density of 13.80 g/cm³. Its acoustic impedance is 83.3 MRayl.", "The three waves' speeds in km/s are 6.65, 3.01 and 3.01 along a. Over all directions they range from 3.01 to 6.65.", "Debye temperature: 499 K, from a mean speed of 3.79 km/s, which is over the single crystal's directions and weights the slowest waves most.", "Cahill's model gives 1.19 W/(m K) at 300 K for the conductivity that its lattice would have as a glass, which is roughly the least that it could have.", "In r²SCAN it is a metal, whose electrons carry and scatter heat, so Slack's estimate is left out."]}, "run_times": {"this_calculation": ["r²SCAN relaxation in a fixed cell for the elastic constants, 2 runs (2 atoms, 26×26×26 k-mesh, 1 step): 12 to 37 s each on 16 vCPUs (Intel Xeon)."]}}